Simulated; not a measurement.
{"formula": "Ca3Au9Sb2", "space_group": "Immm", "property": "Mössbauer parameters", "of": {"nucleus": "197Au"}, "method": {"name": "r²SCAN", "program": "dft", "known_error": "Those of linear gold(I) were 11 to 38% too small, and those of square-planar gold(III) up to 1.9 mm/s off, most of all where the measured one is near zero."}, "notes": ["Spin–orbit coupling is left out, which can move the gradients at and beside Au and Sb. In our tests it moved some heavy elements' by next to nothing, and Bi's in Bi₂Se₃ by over half.", "The line was fitted to shifts from −1.47 to +2.45 mm/s, so one outside that range may be further off."], "values": {"sites": {"Au1": {"isomer_shift_mm_per_s": null, "quadrupole_splitting_mm_per_s": -0.65, "Vzz_1e21_V_per_m2": -6.06, "asymmetry": 0.26, "Vzz_axis": "along b"}, "Au2": {"isomer_shift_mm_per_s": null, "quadrupole_splitting_mm_per_s": 0.8, "Vzz_1e21_V_per_m2": 7.54, "asymmetry": 0.01, "Vzz_axis": "at 54° to its shortest bond (to Au)"}, "Au3": {"isomer_shift_mm_per_s": null, "quadrupole_splitting_mm_per_s": -2.01, "Vzz_1e21_V_per_m2": -18.2, "asymmetry": 0.51, "Vzz_axis": "towards a neighbouring Au"}}}, "structure": {"cell": {"a": 4.391, "b": 10.358, "c": 13.55}, "sites": [["Ca", "2a", 0, 0, 0], ["Ca", "4i", 0, 0, 0.292], ["Au", "2d", 0.5, 0, 0.5], ["Au", "8l", 0, 0.2951, 0.1457], ["Au", "8l", 0, 0.3717, 0.344], ["Sb", "4h", 0, 0.1965, 0.5]], "relaxed_in": "r²SCAN", "starting_structure": "a calculated one from the Alexandria database"}, "ground_state": {"method": "r²SCAN", "program": "dft", "energy_above_hull_meV_per_atom": 98, "magnetic_order": "none"}, "notes_on_the_results": {"notes": ["The parameters are for atoms at rest. Velocities are for the γ ray of 77.3 keV. The splitting has the sign of eQVzz, for the ground level's tabulated quadrupole moment Q of +547 mb (Stone, IAEA, INDC(NDS)-0833, 2021). A site's number counts its element's sites in the structure's order.", "At Au1 the isomer shift comes out as +1.05 mm/s.", "At Au2 the isomer shift comes out as +2.74 mm/s.", "At Au3 the isomer shift comes out as +3.08 mm/s.", "By Löwdin's projections in the DFT code, Au1's d orbitals hold 9.72 electrons, and dxy + dx²−y² − (dxz + dyz)/2 − dz² is 0.00, with z along the axis of Vzz; Au2's d orbitals hold 9.75 electrons, and dxy + dx²−y² − (dxz + dyz)/2 − dz² is −0.01, with z along the axis of Vzz; Au3's d orbitals hold 9.71 electrons, and dxy + dx²−y² − (dxz + dyz)/2 − dz² is +0.02, with z along the axis of Vzz. These counts move charge from anions to cations, so they compare only between sites with like neighbours, and to about 0.03 electron. A positive imbalance makes Vzz more positive, but uneven p orbitals, which aren't counted, often outweigh it.", "The isomer shift is against a source in Pt, from the density at the nucleus by a straight line that is fitted to the measured shifts of 12 sites. It misses those by nearly a fifth of their range, so the shift isn't given as a value."]}, "run_times": {"this_property": ["r²SCAN single point with electric field gradients (14 atoms, 648 k-points): 3.4 min on 4 vCPUs (Intel Xeon).", "r²SCAN single point with electric field gradients on a coarser k-mesh as a check (14 atoms, 288 k-points): 50 s on 4 vCPUs (Intel Xeon).", "r²SCAN single point (14 atoms, 288 k-points): 23 s on 16 vCPUs (AMD EPYC).", "Together these used 23 vCPU-minutes."]}}